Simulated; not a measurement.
{"formula": "V4Cr2Ga", "space_group": "R-3m", "property": "Bader charges", "method": {"name": "r²SCAN, with Bader's analysis of the density", "program": "our DFT code", "known_error": "In our tests on over 100 crystals, our DFT code's and VASP's mean charges of an element differed by 0.01 e in the median, and by about 0.3 e at most, in perchlorates, where our DFT code's match a calculation with all the electrons."}, "notes": ["Sites are numbered by element in the order of the structure's list, and are given only where an element's atoms differ by 0.05 e or more.", "A Bader charge is not an oxidation state: in a salt it's usually smaller, and in an alloy it also counts how the atoms share the space.", "Our own script averages the atoms' charges, and gives any maximum of the density on a bond between two like atoms of a non-metal or metalloid to those atoms.", "Electrons between the atoms, as in an electride, count as an atom's unless the density has a maximum there.", "The remaining notes are on the crystal's structure and ground state.", "r²SCAN puts the magnetic metals Cr, Fe and Co too low in energy beside many of their compounds, so one that has been made can seem unstable, most of all where that element is among its competing phases.", "r²SCAN can give a metal moments that are too large, or that the real one lacks, and can choose the wrong order."], "values": {"mean_charges_e": {"V": 0.32, "Cr": -0.19, "Ga": -0.92}, "charges_of_unlike_sites_e": {"V1": 0.37, "V2": 0.28}, "mean_basin_volumes_Å3": {"V": 12.5, "Cr": 14.0, "Ga": 16.6}}, "structure": {"cell": {"a": 4.262, "c": 18.062}, "sites": [["V", "6c", 0, 0, 0.2844], ["V", "6c", 0, 0, 0.4262], ["Cr", "6c", 0, 0, 0.1449], ["Ga", "3a", 0, 0, 0]], "relaxed_in": "r²SCAN", "starting_structure": "a calculated one from the Alexandria database"}, "ground_state": {"method": "r²SCAN", "program": "our DFT code", "energy_above_hull_meV_per_atom": 127, "magnetic_order": "antiferromagnetic"}, "run_times": {"this_property": ["Our DFT code, r²SCAN single point with Bader charges (7 atoms, 1,323 k-points, spin-polarised): 59 s on 16 vCPUs (Intel Xeon)."]}}